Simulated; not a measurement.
{"material": "amorphous SiO₂/largely crystalline HfO₂ with an oxide layer of 50% La and 50% Tm", "family": "dipole layers between amorphous silica and largely crystalline hafnia", "design": {"dopant": "La", "codopant": "Tm", "share": 50}, "added_cations_1e14_per_cm2": {"La": 3.63, "Tm": 3.63}, "method": "Learned potentials made this structure. NEP89 quenched the two films, and PET-MAD relaxed them, and then, with every mass set to 25 u, melted the middle of the stack at 5000 K, held it at 3200 K for 4.5 ps, cooled it to 1400 K in 9 ps and then to 100 K, and relaxed it. r²SCAN in our DFT code at 500 eV (PAW, Γ point, dipole correction) then relaxed it for up to 12 steps, towards 0.12 eV/Å. Atoms tagged 0 stayed where the potentials put them, and those tagged 2 moved as one body. The undoped stacks' and crystalline oxides' values were calculated beforehand in our DFT code, with the same PAW files. A threshold shift is the vacuum step of a blank, which is the same stack with a layer of HfO₂, less this stack's. The learned potential is poor for open 4f shells, so it melted Lu in place of Tm, and only the DFT relaxation tells the two apart. There Tm is trivalent, with its 4f electrons held in the core, so their levels are left out of the gap.", "check_against_measurements": "This method missed its check: for six elements, differences between mean shifts were 0.32 V off, where 0.25 was allowed and predicting no change gives 0.44. That supports a large change's direction, and not its size. The other quantities are unchecked. No measured shift was compared for Tm.", "limits": "There is no silicon channel, gate metal or fixed charge, and the layer was put at the interface by hand. The potentials have no explicit long-range electrostatics. PET-MAD's energies favour large dipoles more than r²SCAN's do, so it probably exaggerates differences between layers. The slab's free faces can set its gap. The melt's height is fixed by an assumed volume for each oxide, which the added thickness mostly repeats.", "note": "This is one small glass. Its step scatters from glass to glass by 0.6 to 1.2 V, depending on the layer, so only the mean of many is a prediction. A state's shares are as our DFT code divides it among the atoms, and another division would give other shares.", "caution": "Some of these results are doubtful; see the notes after them.", "zero_of_the_shifts": "The blank only adds HfO₂ to HfO₂, which should shift nothing, yet its vacuum step lies 0.26 ± 0.05 V from that of the stack with no layer, for an unknown cause. So the zero of these shifts is unsure by about that much, and those from the blank were mostly more negative than the measured ones.", "threshold_shift_of_all_cells_V": {"mean": -0.441, "standard_error": 0.075, "cells": 128, "mean_from_the_stack_with_no_layer": -0.177}, "r2SCAN": {"vacuum_step_hafnia_less_silica_eV": -1.395, "slab_gap_eV": 4.354, "highest_filled_state_shares": {"O": 0.95, "Si": 0.03, "Hf": 0.0, "La": 0.02, "Tm": 0.0}, "lowest_empty_state_shares": {"O": 0.4, "Si": 0.0, "Hf": 0.6, "La": 0.01, "Tm": 0.0}, "threshold_shift_V": -0.224, "largest_force_left_eV_per_angstrom": 0.057, "dopants": {"La": {"effective_coordination_number": 5.37, "oxygen_bond_angstrom": 2.447, "share_of_its_oxygens_on_Si": 0.52, "share_of_its_oxygens_on_Hf": 0.52}, "Tm": {"effective_coordination_number": 4.96, "oxygen_bond_angstrom": 2.192, "share_of_its_oxygens_on_Si": 0.82, "share_of_its_oxygens_on_Hf": 0.24}}, "Si_O_Si_bridges": 39, "oxygens_on_one_Si": 18, "O_O_bonds": 0}, "structure_from_the_learned_potentials": {"cell_angstrom": [10.5, 10.5, 30.0], "elements": "O O O O O O Si Si O Si Si O Si Si O O O Si O O O O O Si O Si O O O O O O Si O O Si Si Si O Si O O O O Si O O O Si O O Si Si Si O Si O O O Si O Si O O O Si O O O Si O O O Hf O Hf O O Hf O O O O O Hf Hf O O O O O O Hf O Hf O O O O Hf O O O O O O Hf Hf Hf Hf O O Hf O O O Hf Hf O O O Hf O O O Hf Hf Hf O Hf O O O Hf Hf O O Hf O O O O O Hf La O O La O O O O O La O Tm Tm O Tm O O Tm O La", "tags": "01001011010111000000111110000110010111011001010100001110001000111111111121122112221212221211211211112221111212112222212221212222212112111211211111111111111111111111", "positions_angstrom": [[6.141, 8.973, 7.633], [9.184, 7.206, 15.579], [9.391, 1.949, 9.393], [10.166, 5.298, 6.587], [0.786, 7.816, 10.247], [6.963, 2.756, 8.746], [8.339, 3.191, 9.508], [2.358, 1.435, 14.651], [1.742, 6.793, 5.815], [3.736, 10.294, 10.753], [8.683, 5.002, 7.193], [9.138, 0.604, 11.448], [8.138, 1.796, 12.055], [9.972, 8.626, 15.747], [5.403, 3.307, 6.788], [3.148, 7.397, 7.992], [1.824, 9.548, 8.316], [3.17, 6.574, 6.587], [3.683, 3.306, 8.766], [4.172, 9.455, 9.382], [4.761, 9.783, 11.91], [8.074, 3.14, 11.129], [8.775, 6.902, 10.76], [3.83, 2.958, 10.348], [3.443, 5.914, 10.583], [0.199, 6.823, 6.338], [8.494, 9.266, 6.909], [4.538, 7.1, 5.859], [6.724, 8.22, 5.338], [4.057, 1.392, 10.539], [2.242, 5.523, 12.899], [7.877, 6.436, 6.972], [0.592, 8.653, 8.903], [2.49, 3.519, 11.102], [10.077, 9.801, 9.387], [9.068, 0.425, 9.805], [10.362, 6.808, 11.132], [6.241, 9.97, 12.497], [7.638, 0.006, 9.147], [7.398, 7.176, 11.653], [10.249, 9.118, 17.287], [3.407, 5.007, 6.839], [8.854, 4.558, 8.767], [0.647, 5.395, 10.864], [5.357, 8.448, 6.276], [7.58, 6.554, 13.089], [4.016, 9.436, 6.618], [8.702, 2.141, 13.528], [8.147, 7.855, 6.127], [7.968, 3.675, 6.508], [6.979, 1.038, 6.8], [7.304, 10.127, 7.621], [5.921, 3.874, 15.652], [5.014, 5.484, 10.283], [6.743, 1.005, 12.14], [4.506, 4.257, 7.754], [0.11, 7.644, 7.739], [5.345, 5.358, 8.668], [7.171, 8.806, 11.812], [3.329, 9.028, 8.067], [9.567, 7.525, 5.359], [6.842, 2.643, 7.136], [0.703, 1.661, 14.346], [2.516, 1.148, 16.254], [2.232, 10.066, 11.227], [9.893, 2.709, 14.556], [5.05, 3.943, 10.888], [0.889, 8.382, 14.964], [6.104, 6.496, 10.895], [2.192, 5.111, 11.333], [0.067, 7.341, 12.641], [3.158, 2.679, 14.11], [10.339, 3.505, 24.66], [3.301, 9.15, 19.342], [10.318, 7.66, 20.848], [10.337, 10.196, 23.135], [5.088, 9.078, 22.848], [9.017, 2.638, 18.777], [4.956, 6.505, 20.511], [5.087, 6.356, 22.648], [5.088, 3.826, 22.838], [6.835, 3.506, 24.658], [3.27, 2.483, 20.798], [8.587, 9.081, 22.842], [5.1, 1.424, 20.466], [6.837, 4.944, 23.128], [10.34, 6.312, 24.6], [10.335, 1.062, 24.612], [4.453, 5.611, 18.719], [1.586, 9.076, 22.843], [10.372, 5.179, 21.044], [3.341, 5.138, 20.98], [1.586, 7.604, 24.232], [3.299, 10.455, 21.003], [3.238, 3.876, 19.318], [8.588, 3.831, 22.846], [1.554, 10.472, 19.018], [4.905, 0.081, 18.954], [1.541, 2.66, 18.836], [6.828, 9.539, 18.936], [5.095, 1.105, 22.651], [8.587, 6.358, 22.646], [3.334, 8.752, 24.662], [6.92, 2.452, 20.529], [6.798, 5.563, 20.794], [9.309, 9.936, 15.03], [3.924, 6.458, 16.848], [1.587, 2.357, 24.237], [8.676, 6.473, 20.508], [5.087, 7.605, 24.235], [1.578, 5.198, 19.015], [5.481, 8.1, 19.471], [10.34, 4.942, 23.129], [3.338, 6.309, 24.604], [1.592, 6.353, 22.646], [10.336, 8.753, 24.659], [3.337, 10.19, 23.134], [10.251, 9.073, 19.376], [6.837, 6.312, 24.603], [6.838, 8.754, 24.661], [8.588, 1.11, 22.651], [1.599, 1.295, 20.577], [1.589, 3.824, 22.842], [9.249, 2.197, 15.957], [3.339, 3.503, 24.659], [3.338, 4.942, 23.129], [8.586, 7.608, 24.23], [5.089, 2.358, 24.233], [3.34, 1.061, 24.603], [8.639, 1.38, 20.494], [1.583, 1.104, 22.654], [2.484, 5.96, 15.593], [3.315, 7.707, 20.796], [6.838, 10.196, 23.136], [10.438, 3.928, 19.429], [10.345, 10.421, 20.983], [1.526, 8.006, 19.103], [8.588, 2.358, 24.237], [5.268, 7.265, 15.675], [10.406, 2.488, 20.884], [6.842, 1.063, 24.611], [6.841, 10.444, 20.859], [8.29, 8.079, 19.356], [1.576, 6.592, 20.528], [0.792, 9.694, 12.891], [8.726, 0.077, 18.938], [10.278, 4.234, 14.441], [4.459, 9.806, 15.807], [5.79, 4.582, 14.191], [4.916, 2.868, 18.947], [3.563, 8.412, 17.417], [7.103, 4.753, 16.392], [6.193, 2.303, 15.823], [7.007, 3.911, 18.606], [6.674, 9.945, 16.957], [3.637, 4.625, 14.236], [0.629, 6.227, 14.41], [4.49, 4.402, 16.334], [7.189, 6.457, 15.064], [6.247, 9.965, 14.128], [2.742, 10.494, 14.023], [7.579, 0.686, 15.46], [8.95, 5.288, 18.944], [0.4, 1.016, 17.148]]}, "structure_after_r2SCAN": {"cell_angstrom": [10.5, 10.5, 30.0], "elements": "O O O O O O Si Si O Si Si O Si Si O O O Si O O O O O Si O Si O O O O O O Si O O Si Si Si O Si O O O O Si O O O Si O O Si Si Si O Si O O O Si O Si O O O Si O O O Si O O O Hf O Hf O O Hf O O O O O Hf Hf O O O O O O Hf O Hf O O O O Hf O O O O O O Hf Hf Hf Hf O O Hf O O O Hf Hf O O O Hf O O O Hf Hf Hf O Hf O O O Hf Hf O O Hf O O O O O Hf La O O La O O O O O La O Tm Tm O Tm O O Tm O La", "tags": "01001011010111000000111110000110010111011001010100001110001000111111111121122112221212221211211211112221111212112222212221212222212112111211211111111111111111111111", "positions_angstrom": [[6.141, 8.973, 7.633], [9.349, 6.9, 15.565], [9.391, 1.949, 9.393], [10.166, 5.298, 6.587], [0.787, 7.81, 10.255], [6.963, 2.756, 8.746], [8.337, 3.184, 9.527], [2.533, 1.222, 14.687], [1.742, 6.793, 5.815], [3.794, 10.279, 10.77], [8.683, 5.002, 7.193], [9.15, 0.569, 11.438], [8.2, 1.756, 12.105], [10.087, 8.337, 15.764], [5.403, 3.307, 6.788], [3.148, 7.397, 7.992], [1.824, 9.548, 8.316], [3.17, 6.574, 6.587], [3.683, 3.306, 8.766], [4.172, 9.455, 9.382], [4.84, 9.756, 11.901], [8.079, 3.092, 11.156], [8.833, 6.847, 10.821], [3.88, 2.927, 10.335], [3.48, 5.887, 10.603], [0.199, 6.823, 6.338], [8.494, 9.266, 6.909], [4.538, 7.1, 5.859], [6.724, 8.22, 5.338], [4.135, 1.369, 10.528], [2.364, 5.366, 12.933], [7.877, 6.436, 6.972], [0.592, 8.653, 8.903], [2.542, 3.456, 11.107], [10.077, 9.801, 9.387], [9.07, 0.422, 9.806], [10.426, 6.758, 11.158], [6.3, 9.906, 12.547], [7.638, 0.006, 9.147], [7.44, 7.138, 11.679], [10.25, 8.802, 17.323], [3.407, 5.007, 6.839], [8.854, 4.558, 8.767], [0.725, 5.356, 10.871], [5.357, 8.448, 6.276], [7.558, 6.503, 13.116], [4.016, 9.436, 6.618], [8.875, 2.052, 13.54], [8.147, 7.855, 6.127], [7.968, 3.675, 6.508], [6.979, 1.038, 6.8], [7.304, 10.127, 7.621], [6.11, 3.563, 15.684], [5.05, 5.474, 10.286], [6.814, 0.957, 12.293], [4.506, 4.257, 7.754], [0.11, 7.644, 7.739], [5.345, 5.358, 8.668], [7.24, 8.77, 11.826], [3.329, 9.028, 8.067], [9.567, 7.525, 5.359], [6.842, 2.643, 7.136], [0.864, 1.432, 14.414], [2.7, 0.928, 16.29], [2.293, 10.056, 11.258], [10.04, 2.479, 14.636], [5.09, 3.925, 10.883], [1.047, 8.149, 15.052], [6.153, 6.474, 10.888], [2.259, 5.046, 11.35], [0.192, 7.206, 12.684], [3.316, 2.461, 14.106], [10.253, 3.068, 24.715], [3.232, 8.706, 19.391], [10.239, 7.233, 20.875], [10.251, 9.759, 23.189], [5.002, 8.641, 22.902], [8.876, 2.221, 18.875], [4.883, 6.061, 20.563], [5.001, 5.919, 22.703], [5.002, 3.389, 22.893], [6.749, 3.07, 24.712], [3.171, 2.052, 20.869], [8.501, 8.644, 22.897], [4.999, 0.976, 20.515], [6.751, 4.508, 23.183], [10.254, 5.875, 24.655], [10.249, 0.626, 24.666], [4.398, 5.149, 18.775], [1.5, 8.639, 22.898], [10.28, 4.747, 21.1], [3.265, 4.702, 21.037], [1.5, 7.167, 24.286], [3.227, 10.019, 21.052], [3.146, 3.435, 19.39], [8.502, 3.394, 22.9], [1.513, 10.049, 19.066], [4.844, -0.374, 18.994], [1.446, 2.22, 18.89], [6.775, 9.112, 18.993], [5.009, 0.668, 22.705], [8.501, 5.921, 22.7], [3.248, 8.315, 24.717], [6.803, 2.005, 20.595], [6.72, 5.126, 20.86], [9.43, 9.643, 15.03], [4.045, 6.093, 16.902], [1.501, 1.92, 24.291], [8.593, 6.05, 20.555], [5.001, 7.168, 24.289], [1.486, 4.756, 19.084], [5.453, 7.626, 19.509], [10.253, 4.506, 23.183], [3.252, 5.872, 24.658], [1.506, 5.916, 22.7], [10.25, 8.316, 24.714], [3.251, 9.753, 23.188], [10.174, 8.659, 19.412], [6.75, 5.876, 24.658], [6.752, 8.317, 24.715], [8.502, 0.674, 22.706], [1.508, 0.862, 20.634], [1.503, 3.387, 22.896], [9.397, 1.873, 16.002], [3.252, 3.066, 24.714], [3.252, 4.505, 23.184], [8.5, 7.171, 24.285], [5.003, 1.922, 24.288], [3.254, 0.624, 24.658], [8.542, 0.959, 20.551], [1.497, 0.667, 22.708], [2.656, 5.655, 15.595], [3.247, 7.265, 20.83], [6.752, 9.759, 23.19], [10.325, 3.494, 19.482], [10.281, 9.988, 21.033], [1.457, 7.578, 19.148], [8.502, 1.921, 24.292], [5.407, 6.925, 15.766], [10.321, 2.063, 20.946], [6.756, 0.626, 24.666], [6.748, 9.997, 20.917], [8.23, 7.649, 19.381], [1.49, 6.162, 20.573], [0.917, 9.532, 12.945], [8.64, -0.354, 19.021], [10.452, 4.004, 14.589], [4.52, 9.465, 15.896], [6.064, 4.248, 14.21], [4.797, 2.4, 18.995], [3.563, 8.015, 17.463], [7.239, 4.441, 16.49], [6.35, 2.0, 15.94], [6.888, 3.484, 18.66], [6.687, 9.59, 17.007], [3.871, 4.405, 14.184], [0.802, 5.996, 14.449], [4.657, 4.098, 16.294], [7.33, 6.134, 15.097], [6.298, 9.789, 14.176], [2.88, 10.267, 14.07], [7.682, 0.353, 15.566], [8.863, 4.868, 19.012], [0.573, 0.637, 17.122]]}, "notes_on_the_results": {"known_limit": "Where our DFT code holds a lanthanide's 4f shell in the core, it uses pslibrary's PAW files with an added f projector. That projector was set by agreement with VASP, so a repeat in VASP isn't wholly independent. "}, "run_times": ["melt and quench of 2 cells with the learned potential PET-MAD, 64 runs (164 atoms): 2,121 to 5,505 s each on 4 vCPUs (AMD EPYC, Intel Xeon).", "r²SCAN relaxation in our DFT code, 128 runs (164 atoms): 119 to 1,366 s each on 16 vCPUs (AMD EPYC, Intel Xeon).", "HSE06 single point in our DFT code, 4 runs (164 atoms): 464 to 1,400 s each on 16 vCPUs (AMD EPYC, Intel Xeon)."]}